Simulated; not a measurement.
{"formula": "K3AuO", "space_group": "Pm-3m", "property": "electronic permittivity and Born charges", "method": {"name": "HSE06 perturbation theory, with the ions held, on the structure from r²SCAN+rVV10", "program": "dft", "known_error": "In our tests of HSE06 on 19 crystals without moments, the electronic permittivity was typically 2% from the measured one, and at worst 35% too low."}, "notes": ["The indices and the reflectance, at normal incidence, hold well below the gap and above the vibrations, and the polarisability is by Clausius and Mossotti's relation.", "Tensors have x along a and y in the plane of a and b, and a Born tensor is that of the atom at its site's listed position, with a row for each direction of the field.", "The structure's stability wasn't tested in HSE06.", "The values leave out spin–orbit coupling."], "caution": "Some of these results are doubtful; see the notes after them.", "structure": {"cell": {"a": 5.177}, "sites": [["K", "3c", 0, 0.5, 0.5], ["Au", "1a", 0, 0, 0], ["O", "1b", 0.5, 0.5, 0.5]], "relaxed_in": "r²SCAN+rVV10", "starting_structure": "a measured one from the Crystallography Open Database"}, "values": {"electronic_permittivity": 3.67, "refractive_index": 1.92, "principal_refractive_indices": [1.917, 1.917, 1.917], "birefringence": 0.0, "reflectance_below_the_gap": 0.099, "electronic_polarisability_Å3_per_formula_unit": 15.6, "electronic_permittivity_tensor": [[3.67, 0, 0], [0, 3.67, 0], [0, 0, 3.67]], "born_charges_e": [{"site": "K", "mean": 1.14, "tensor": [[1.01, 0, 0], [0, 1.21, 0], [0, 0, 1.21]]}, {"site": "Au", "mean": -0.96}, {"site": "O", "mean": -2.46}]}, "ground_state": {"method": "r²SCAN+rVV10", "program": "dft", "energy_above_hull_meV_per_atom": 31, "magnetic_order": "none"}, "notes_on_the_results": {"notes": ["Where the gap without exact exchange is narrow or closed, as it is here, HSE06's electronic permittivity can be far off.", "The remaining notes are on the crystal's structure and ground state.", "Learned potentials relaxed some other structures of this formula and put them higher, and DFT didn't calculate them, so one may still be lower.", "In our tests on compounds of Rh, Ir, Pd, Pt or Au with oxygen or a halogen, so narrow a gap in r²SCAN+rVV10 was typically 45 to 65% narrower than HSE06's, which may itself be too wide."]}, "run_times": {"this_property": ["HSE06 single point (5 atoms, 54 k-points): 7 s on 16 vCPUs (AMD EPYC).", "HSE06 DFPT permittivity and Born charges with their ground state (5 atoms, 54 k-points, 96-point k-mesh for the field's response in a reduced basis, 360-point k-mesh for the sum of the electric susceptibility, 3×3×3 k-mesh for the exact exchange in that response): 4.1 min on 16 vCPUs (AMD EPYC).", "Together these used 67 vCPU-minutes."]}}